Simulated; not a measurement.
{"formula": "Ba2SnSbO6", "space_group": "Fm-3m", "property": "relaxed structure and formation energy", "method": {"name": "r²SCAN", "program": "dft", "known_error": "On oxides and halides in our tests, it missed measured formation enthalpies by 0.07 eV per atom and volumes by 1% on average. Its competing phases and elements may have used any of our builds. Put on one zero, their energies agreed within 0.13 meV per atom in nine of ten, but about one magnetic run in fifty ended in another state."}, "notes": ["A learned potential took the relaxation's first steps, and DFT finished it. No distortion of lower symmetry was looked for, except any that an order of spins or orbitals brings, so the crystal may be unstable against one.", "The values with spin–orbit coupling rest on a further run, with no atom moved. All the others leave it out.", "The hull is built from a list of measured and predicted phases of these elements, in the same method. Most of those were relaxed by a learned potential and then loosely by DFT, which in a few left the potential's cell as it was.", "The states at the Fermi level are averaged over about 0.1 eV.", "Our list of phases has no other structure of this formula, so none was compared."], "caution": "Some of these results are doubtful; see the notes after them.", "values": {"formation_energy_eV_per_atom": -2.308, "energy_above_hull_meV_per_atom": 57, "cohesive_energy_eV_per_atom": 5.0, "band_gap_eV": 0.0, "states_at_fermi_level_per_eV_per_atom": 0.08, "unenhanced_sommerfeld_coefficient_mJ_per_K2_per_mol_of_atoms": 0.19, "density_g_per_cm3": 6.9, "volume_Å3_per_atom": 14.7, "magnetic_order": "none", "formation_energy_with_spin_orbit_eV_per_atom": -2.301, "band_gap_with_spin_orbit_eV": 0.0, "states_at_fermi_level_with_spin_orbit_per_eV_per_atom": 0.08, "dimensions_of_bonding": 3, "is_polar": false, "nearest_neighbours_Å": {"Sb–O": 2.08, "Sn–O": 2.11, "Ba–O": 2.96}, "neighbours": {"Ba": "12 O at 2.96 Å [BaO₁₂ cuboctahedron]", "Sn": "6 O at 2.11 Å [SnO₆ octahedron]", "Sb": "6 O at 2.08 Å [SbO₆ octahedron]", "O": "1 Sb at 2.08 Å, 1 Sn at 2.11 Å (Sb–O–Sn 180°) and 4 Ba at 2.96 Å"}, "shortest_distances_of_other_pairs_Å": {"Ba–Sn": 3.63, "Ba–Sb": 3.63}, "lowest_mixture_of_other_formulas": [{"formula": "BaSnO3", "space_group": "Pm-3m", "share_of_atoms": 0.5, "formation_energy_eV_per_atom": -2.463, "structure_is_from": "the Materials Project"}, {"formula": "Ba2Sb2O5", "space_group": "Pnma", "share_of_atoms": 0.225, "formation_energy_eV_per_atom": -2.276, "structure_is_from": "the Materials Project"}, {"formula": "BaSb2O6", "space_group": "P-31m", "share_of_atoms": 0.15, "formation_energy_eV_per_atom": -2.075, "structure_is_from": "the Materials Project"}, {"formula": "Ba4Sb2O9", "space_group": "P6_3/m", "share_of_atoms": 0.125, "formation_energy_eV_per_atom": -2.485, "structure_is_by_analogy": true}], "energy_above_that_mixture_meV_per_atom": 57}, "structure": {"cell": {"a": 8.378}, "sites": [["Ba", "8c", 0.25, 0.25, 0.25], ["Sn", "4a", 0, 0, 0], ["Sb", "4b", 0.5, 0.5, 0.5], ["O", "24e", 0.2519, 0, 0]], "relaxed_in": "r²SCAN", "before_relaxation": {"source": "a calculated one from the Alexandria database", "space_group": "Fm-3m", "cell": {"a": 8.479}, "sites": [["Ba", "8c", 0.25, 0.25, 0.25], ["Sn", "4a", 0, 0, 0], ["Sb", "4b", 0.5, 0.5, 0.5], ["O", "24e", 0.2529, 0, 0]]}}, "notes_on_the_results": {"notes": ["Through its 12 O, Ba shares faces with 6 Ba, 4 Sn and 4 Sb, and corners with 12 Ba. Through its 6 O, Sn shares faces with 8 Ba, and corners with 6 Sb. Through its 6 O, Sb shares faces with 8 Ba, and corners with 6 Sn.", "The formation energy is relative to bcc Ba, grey Sn, rhombohedral Sb and O₂ molecules.", "No moments survive from a start with parallel spins.", "By the formula's charges, its Sb has a partly filled s shell, so in the real crystal those ions may split into two valences and open a gap. In our tests BaBiO₃, SrBiO₃ and BiO₂ were metals with one Bi site, but had gaps in lower forms with two."]}, "run_times": {"relaxation_and_ground_state": ["The learned potential PET-MAD, first guess at the structure, which DFT may not use (10 atoms): 15 s on 4 vCPUs (AMD EPYC).", "r²SCAN single point, 4 runs (10 atoms): from 6 s (5×5×5 k-mesh, light settings) to 11 s (9×9×9 k-mesh) on 4 vCPUs (AMD EPYC), summing to 34 s.", "r²SCAN relaxation (10 atoms, 7×7×7 k-mesh, 4 steps): 12 s on 4 vCPUs (AMD EPYC).", "r²SCAN single point with band energies (10 atoms, 7×7×7 k-mesh, bands at 68 k-points): 14 s on 4 vCPUs (AMD EPYC).", "r²SCAN single point with density of states (10 atoms, 5×5×5 k-mesh, 10×10×10 k-mesh for the density of states): 11 s on 4 vCPUs (AMD EPYC).", "r²SCAN+SOC single point with density of states (10 atoms, 5×5×5 k-mesh, 10×10×10 k-mesh for the density of states): 10 s on 16 vCPUs (AMD EPYC).", "Together these used 8.4 vCPU-minutes."]}}